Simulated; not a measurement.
{"formula": "Cu2Au6Ge", "space_group": "C2/m", "property": "Mössbauer parameters", "of": {"nucleus": "197Au"}, "method": {"name": "r²SCAN", "program": "dft", "known_error": "Those of linear gold(I) were 11 to 38% too small, and those of square-planar gold(III) up to 1.9 mm/s off, most of all where the measured one is near zero."}, "notes": ["Spin–orbit coupling is left out, which can move the gradients at and beside Au. In our tests it moved some heavy elements' by next to nothing, and Bi's in Bi₂Se₃ by over half."], "values": {"sites": {"Au1": {"isomer_shift_mm_per_s": null, "quadrupole_splitting_mm_per_s": 0.64, "Vzz_1e21_V_per_m2": 6.0, "asymmetry": 0.17, "Vzz_axis": "towards a neighbouring Ge"}, "Au2": {"isomer_shift_mm_per_s": null, "quadrupole_splitting_mm_per_s": 0.32, "Vzz_1e21_V_per_m2": 2.75, "asymmetry": 0.73, "Vzz_axis": "at 23° to its shortest bond (to Cu)"}, "Au3": {"isomer_shift_mm_per_s": null, "quadrupole_splitting_mm_per_s": 1.21, "Vzz_1e21_V_per_m2": 11.0, "asymmetry": 0.44, "Vzz_axis": "at 50° to its shortest bond (to Ge)"}}}, "structure": {"cell": {"a": 8.79, "b": 4.136, "c": 8.35, "beta": 105.27}, "sites": [["Cu", "4i", 0.3227, 0, 0.7656], ["Au", "4i", 0.002, 0, 0.3209], ["Au", "4i", 0.3331, 0, 0.443], ["Au", "4i", 0.3387, 0, 0.1007], ["Ge", "2a", 0, 0, 0]], "relaxed_in": "r²SCAN", "starting_structure": "a calculated one from the Alexandria database"}, "ground_state": {"method": "r²SCAN", "program": "dft", "energy_above_hull_meV_per_atom": 77, "magnetic_order": "none"}, "notes_on_the_results": {"notes": ["The parameters are for atoms at rest. Velocities are for the γ ray of 77.3 keV. The splitting has the sign of eQVzz, for the ground level's tabulated quadrupole moment Q of +547 mb (Stone, IAEA, INDC(NDS)-0833, 2021). A site's number counts its element's sites in the structure's order.", "At Au1 the isomer shift comes out as +0.29 mm/s.", "At Au2 the isomer shift comes out as −0.02 mm/s.", "At Au3 the isomer shift comes out as +1.02 mm/s.", "By Löwdin's projections in the DFT code, Au1's d orbitals hold 9.73 electrons, and dxy + dx²−y² − (dxz + dyz)/2 − dz² is +0.04, with z along the axis of Vzz; Au2's d orbitals hold 9.77 electrons, and dxy + dx²−y² − (dxz + dyz)/2 − dz² is 0.00, with z along the axis of Vzz; Au3's d orbitals hold 9.70 electrons, and dxy + dx²−y² − (dxz + dyz)/2 − dz² is +0.01, with z along the axis of Vzz. These counts move charge from anions to cations, so they compare only between sites with like neighbours, and to about 0.03 electron. A positive imbalance makes Vzz more positive, but uneven p orbitals, which aren't counted, often outweigh it.", "The isomer shift is against a source in Pt, from the density at the nucleus by a straight line that is fitted to the measured shifts of 12 sites. It misses those by nearly a fifth of their range, so the shift isn't given as a value."]}, "run_times": {"this_property": ["r²SCAN single point with electric field gradients (9 atoms, 2,800 k-points): 86 s on 16 vCPUs (Intel Xeon).", "r²SCAN single point with electric field gradients on a coarser k-mesh as a check (9 atoms, 1,296 k-points): 91 s on 4 vCPUs (Intel Xeon).", "r²SCAN single point (9 atoms, 576 k-points): 29 s on 16 vCPUs (Intel Xeon).", "Together these used 37 vCPU-minutes."]}}